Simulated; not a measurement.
{"formula": "Ba6As2PO", "space_group": "P2_1/c", "property": "magnetic ground state among collinear orders", "method": {"name": "r²SCAN+rVV10", "program": "dft", "known_error": "On metals with no moment on V to Ni or in an f shell in our tests, it told rightly whether a magnet has a net moment or is an antiferromagnet in 4 of 7, gave moments to 7 of 18 that have no magnetic order, and made weak magnets' moments several times too large. Its competing phases and elements may have used any of our builds. Put on one zero, their energies agreed within 0.13 meV per atom in nine of ten, but about one magnetic run in fifty ended in another state."}, "notes": ["The moments are spins alone, and a site's is that within a sphere whose radius is about 0.4 of its atom's shortest bond.", "A label such as Ba1 counts that element's sites, in the structure's order.", "The polarisation is averaged over about 0.1 eV."], "caution": "Some of these results are doubtful; see the notes after them.", "values": {"magnetic_order": "ferromagnetic", "kind_of_order_is_decided_in_this_method": false, "net_moment_μB_per_formula_unit": 0.99, "magnetisation_T": 0.034, "site_moments_μB": {"Ba1": 0.03}, "spin_polarisation_at_fermi_level_percent": 94, "list_of_orders": [{"order": "parallel spins", "energy_meV_per_magnetic_atom": 0}, {"order": "no moments", "energy_meV_per_magnetic_atom": 9.4}]}, "structure": {"cell": {"a": 7.452, "b": 8.465, "c": 13.129, "beta": 124.27}, "sites": [["Ba", "4e", 0.1415, 0.0467, 0.268], ["Ba", "4e", 0.2548, 0.6786, 0.0578], ["Ba", "4e", 0.399, 0.1986, 0.0659], ["As", "4e", 0.2918, 0.0949, 0.7481], ["P", "2a", 0, 0, 0], ["O", "2d", 0.5, 0, 0.5]], "relaxed_in": "r²SCAN+rVV10", "starting_structure": "a calculated one from the Alexandria database"}, "ground_state": {"method": "r²SCAN+rVV10", "program": "dft", "energy_above_hull_meV_per_atom": 91}, "notes_on_the_results": {"notes": ["By their coarse meshes of k-points, the list's energies can be several meV off.", "The magnetic order is undecided, since a rougher run with opposed spins, which are slight within the atomic spheres, ended near or below parallel spins and wasn't followed up. The values are for the lowest of the other states. DFT often gives a metal weak moments that the real one lacks, so this one's may not be real.", "No state is clearly lower than this one, of those found from seven collinear starts. The list's distances and energies, per Ba, are from rougher runs with fewer k-points, on the structure relaxed from parallel spins. With the two compared states relaxed and with the full k-points, the best other state lies 9.3 meV per Ba higher. Most of the moment lies outside the spheres of the atoms that count as magnetic, so these energies aren't couplings between those atoms' spins. One rougher run, whose opposed spins are slight within the atomic spheres, ended 2.7 meV per Ba above parallel spins, and isn't counted among the other states. So parallel spins may lead by less or not at all.", "It isn't a half-metal: the minority spin has a gap of 1.30 eV, but the Fermi level lies 0.10 eV above it."]}}